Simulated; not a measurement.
{"formula": "PdZn2In", "space_group": "Cmcm", "property": "electric field gradients and quadrupole couplings", "method": {"name": "r²SCAN", "program": "our DFT code", "known_error": "In our tests on 74 crystals, 83 quadrupole couplings of various elements lay typically 10% from the measured ones, and within 25% four times in five, though small ones can be far off."}, "notes": ["The gradients are for atoms at rest. Vzz is the tensor's principal value of largest size. A coupling is the size of eQVzz/h, for the isotope's tabulated quadrupole moment Q (Stone, IAEA, INDC(NDS)-0833, 2021).", "Spin–orbit coupling is left out, which can move the gradients at and beside In. In our tests it moved some heavy elements' by next to nothing, and Bi's in Bi₂Se₃ by over half.", "The gradient at Pd is what is left of large parts that cancel. In our repeats of gradients over 0.3 × 10²¹ V/m² that passed our other checks, our DFT code's and VASP's sizes differed by over a quarter at 3 of 36 sites of Pd and 12 of 55 of Pt."], "caution": "Some of these results are doubtful; see the notes after them.", "structure": {"cell": {"a": 3.371, "b": 9.67, "c": 8.35}, "sites": [["Pd", "4c", 0, 0.2399, 0.25], ["Zn", "8f", 0, 0.3598, 0.5356], ["In", "4c", 0, 0.9612, 0.25]], "relaxed_in": "r²SCAN", "starting_structure": "a calculated one from the Alexandria database"}, "values": {"sites": {"Pd": {"Vzz_1e21_V_per_m2": 2.71, "asymmetry": 0.14, "isotope": "105Pd", "quadrupole_coupling_size_MHz": 43.3, "highest_NQR_line_MHz": 12.9}, "Zn": {"Vzz_1e21_V_per_m2": -3.05, "asymmetry": 0.08, "isotope": "67Zn", "quadrupole_coupling_size_MHz": 9.0, "highest_NQR_line_MHz": 2.7}, "In": {"Vzz_1e21_V_per_m2": -15.8, "asymmetry": 0.32, "Vzz_axis": "along b (towards a neighbouring Pd)", "isotope": "115In", "quadrupole_coupling_size_MHz": 295, "highest_NQR_line_MHz": 48.7}}}, "ground_state": {"method": "r²SCAN", "program": "our DFT code", "energy_above_hull_meV_per_atom": 105, "magnetic_order": "none"}, "notes_on_the_results": {"notes": ["By Löwdin's projections, In's p orbital along the axis of Vzz holds 1.01 electrons, and the two across it 0.84 each on average. These counts move charge from anions to cations, so they compare only between sites with like neighbours, and to about 0.03 electron. In our tests an imbalance of under 0.2 electron followed the gradient poorly.", "At Pd and Zn, a coarser mesh of k-points may change the gradient by up to a quarter, or by 0.04 × 10²¹ V/m² where it is small."]}, "run_times": {"this_property": ["Our DFT code, r²SCAN single point with electric field gradients, 2 runs (8 atoms): 20 s (1,500 k-points) and 23 s (3,024 k-points) on 16 vCPUs.", "Our DFT code, r²SCAN single point (8 atoms, 600 k-points): 21 s on 4 vCPUs (AMD EPYC).", "Together these used 13 vCPU-minutes."]}}